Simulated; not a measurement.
{"formula": "BiInS2", "space_group": "P2_1/m", "property": "relaxed structure and formation energy", "method": {"name": "r²SCAN+rVV10", "program": "dft", "known_error": "On layered crystals in our tests, it missed measured formation enthalpies by 0.08 eV per atom and volumes by 1.9% on average. Its competing phases and elements may have used any of our builds. Put on one zero, their energies agreed within 0.13 meV per atom in nine of ten, but about one magnetic run in fifty ended in another state."}, "notes": ["The values with spin–orbit coupling rest on a further run, with no atom moved. All the others leave it out. In our tests on four compounds of Pb, formation energies lay 0.12 eV per atom below measured enthalpies on average without the coupling, and 0.03 below with it.", "The hull is built from a list of measured and predicted phases of these elements, in the same method. Most of those were relaxed by a learned potential and then loosely by DFT, which in a few left the potential's cell as it was.", "Without spin–orbit coupling, which lowers free atoms of Tl, Pb, Bi and Po, the cohesive energy is too high.", "A label such as S1 counts that element's sites, in the structure's order.", "The formation energy is relative to rhombohedral Bi, fcc In and orthorhombic S₈.", "Its two gaps alone don't show whether spin–orbit coupling has inverted the bands.", "Without spin–orbit coupling, the gap in r²SCAN+rVV10 of a compound of Pb, Bi or Po can be far wider than the real one, as it is in PbTe and Bi₂Te₃.", "With spin–orbit coupling a gap in r²SCAN+rVV10 is usually too narrow, unless the bands are inverted, so it needn't be nearer the real one than the gap without."], "caution": "Some of these results are doubtful; see the notes after them.", "structure": {"cell": {"a": 6.409, "b": 3.901, "c": 9.163, "beta": 105.32}, "sites": [["Bi", "2e", 0.0618, 0.25, 0.319], ["In", "2e", 0.4239, 0.25, 0.1584], ["S", "2e", 0.3115, 0.25, 0.8532], ["S", "2e", 0.7369, 0.25, 0.5106]], "relaxed_in": "r²SCAN+rVV10", "before_relaxation": {"source": "a calculated one from the Alexandria database", "space_group": "P2_1/m", "cell": {"a": 6.402, "b": 3.963, "c": 9.451, "beta": 104.58}, "sites": [["Bi", "2e", 0.0342, 0.25, 0.3201], ["In", "2e", 0.4002, 0.25, 0.1494], ["S", "2e", 0.3187, 0.25, 0.8518], ["S", "2e", 0.7485, 0.25, 0.5204]]}}, "values": {"formation_energy_eV_per_atom": -0.423, "energy_above_hull_meV_per_atom": 158, "cohesive_energy_eV_per_atom": 3.26, "band_gap_eV": 0.61, "gap_is_direct": false, "least_direct_gap_eV": 0.7, "density_g_per_cm3": 5.83, "volume_Å3_per_atom": 27.61, "magnetic_order": "none", "formation_energy_with_spin_orbit_eV_per_atom": -0.365, "band_gap_with_spin_orbit_eV": 0.37, "least_direct_gap_with_spin_orbit_eV": 0.5, "dimensions_of_bonding": 2, "is_polar": false, "nearest_neighbours_Å": {"In–S": 2.61, "Bi–S": 2.62}, "neighbours": {"Bi": "5 S (2 at 2.62, 1 at 3.06 and 2 at 3.17 Å, the nearest two 96° apart) and 1 In at 3.06 Å", "In": "4 S (2 at 2.61, 1 at 2.70 and 1 at 3.32 Å) and 1 Bi at 3.06 Å [InS₄, all to one side, with angles of 79, 87, 97 and 159°; 2 more S at 3.96 Å]", "S1": "3 In (2 at 2.61 and 1 at 2.70 Å) and 2 Bi at 3.17 Å", "S2": "3 Bi (2 at 2.62 and 1 at 3.06 Å, the nearest two 96° apart) and 1 In at 3.32 Å"}, "shortest_distances_of_other_pairs_Å": {"In–In": 3.83, "Bi–Bi": 3.9}, "lowest_mixture_of_other_formulas": [{"formula": "Bi3In4S10", "space_group": "P1", "share_of_atoms": 0.531, "formation_energy_eV_per_atom": -0.64, "structure_is_from": "the Materials Project"}, {"formula": "In2S3", "space_group": "I4_1/amd", "share_of_atoms": 0.312, "formation_energy_eV_per_atom": -0.772, "structure_is_from": "the Materials Project"}, {"formula": "Bi", "share_of_atoms": 0.156}], "energy_above_that_mixture_meV_per_atom": 158}, "notes_on_the_results": {"notes": ["DFT reaches this structure both by itself and after a learned potential has taken the relaxation's first steps. No distortion of lower symmetry was looked for, except any that an order of spins or orbitals brings, so the crystal may be unstable against one.", "With a gap as narrow as this crystal's, r²SCAN+rVV10 can put the wrong valley lowest, as it does in Ge.", "Through its 5 S, Bi shares a face with 1 In, edges with 4 Bi, and corners with 6 In. Through its 4 S, In shares a face with 1 Bi, edges with 2 In, and corners with 6 Bi and 2 In (In–S–In 97°).", "The strongest bonds, judged by their lengths, form layers, and the shortest contact between those is Bi–S at 3.17 Å.", "Another structure of this formula, one from Alexandria in space group P2_1/m too but with its atoms arranged differently, lies 129 meV per atom below the crystal. That structure has a formation energy of −0.552 eV per atom and 26.4 Å³ per atom, and is listed with 8 atoms in its primitive cell. On its own mesh of k-points, that structure's gap is zero in r²SCAN+rVV10.", "No moments survive from a start with parallel spins.", "The band gap is indirect, from a point near k = (0.16, 0.03, −0.36) to the zone-boundary point k = (0, 0, 0.5). At their nearest, the two edges' k-points lie 0.22 Å⁻¹ apart. The least direct gap lies at a point near k = (0.05, 0, −0.48). Here k is in the reciprocal axes of the conventional cell."]}, "run_times": {"relaxation_and_ground_state": ["The learned potential PET-MAD, first guess at the structure, which DFT may not use (8 atoms): 15 s on 4 vCPUs (AMD EPYC).", "r²SCAN+rVV10 single point, 3 runs (8 atoms): from 8 s (60 k-points) to 17 s (36 k-points, spin-polarised) on 4 vCPUs (AMD EPYC), summing to 41 s.", "r²SCAN+rVV10 relaxation, 2 runs (8 atoms): 16 s (80 k-points, 13 steps) and 18 s (168 k-points, 7 steps) on 16 vCPUs (AMD EPYC).", "r²SCAN+rVV10 relaxation, 2 runs (8 atoms): 18 s (48 k-points, 8 steps) and 22 s (36 k-points, 9 steps) on 4 vCPUs (AMD EPYC).", "r²SCAN+rVV10 single point with band energies (8 atoms, 96 k-points, bands at 181 k-points): 7 s on 16 vCPUs (AMD EPYC).", "r²SCAN+rVV10 single point with band energies, 2 runs (8 atoms, 96 k-points): 14 s (bands at 50 k-points) and 15 s (bands at 48 k-points) on 4 vCPUs (AMD EPYC).", "r²SCAN+rVV10+SOC single point with band energies, 2 runs (8 atoms, 60 k-points): 10 s (bands at 14 k-points) and 16 s (with a search for the band edges over many further k-points) on 16 vCPUs (AMD EPYC).", "Together these used 26 vCPU-minutes."]}}